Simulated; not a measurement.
{"formula": "Pb2Mn2O5", "space_group": "Pnma", "property": "orbital make-up of the electronic states", "method": {"name": "r²SCAN+U (U = 1.7 eV on Mn), with Löwdin's projections of the states", "program": "our DFT code", "known_error": "In our tests on eleven compounds of Cr to Ni, VASP's U, which acts on other orbitals than our DFT code's, gave the d states 1 to 9 points more of the valence edge, in one made the lowest empty state another band's, and moved the d states' centre up by up to 0.4 eV and the anion's p down by up to 0.6 in the five where those were compared, while another choice of orbitals often changes a share by 10 to 60% of itself."}, "notes": ["Our DFT code projects the states on free atoms' orbitals, made orthogonal by Löwdin's method, and our own script averages over energy, so counts and shares are approximate.", "A shell's centre is the mean energy of the middle 80% of its filled states, over all its element's atoms, and its marks are the means around their 10% and 90% points. Its count includes its share of the bonds, so a formally empty shell has one too.", "What a shell has below the lowest energy that is counted, as in the 2s bands of N, O and F, is left out, so its count can be short.", "Energies are from the valence-band top, and states are counted down to −12 eV, or −17 for Pb 6s. A shell may have gaps between its marks, so its centre is a mean and needn't be a level. Weight in a distant band can pull a mark far out, and the centre too.", "The U lowers the filled states of the shell that it acts on and raises the empty ones, so these figures depend on its size.", "The shares of the highest filled and the lowest empty state are means over any states that are degenerate with them. Those within 0.3 eV can differ, since a flatter band nearby can outweigh that state.", "The rest of the states lies in shells that aren't named, such as most elements' outer s, or in no orbital, as between the atoms. Most metals' empty p shells aren't projected on, so their neighbours' counts and shares take in part of that weight.", "These states are calculated without spin–orbit coupling, which would split Pb 6p.", "The remaining notes are on the crystal's structure and ground state.", "In our tests on oxides, the gap in r²SCAN with a U missed measured ones by 0.5 eV on average, and was about as often too wide as too narrow.", "r²SCAN+U can choose the wrong magnetic order, or give one to a crystal that really has none."], "caution": "The crystal's structure or ground state is in some doubt; see the notes after the results.", "structure": {"cell": {"a": 5.835, "b": 3.79, "c": 21.796}, "sites": [["Pb", "4c", 0.0755, 0.25, 0.0707], ["Pb", "4c", 0.1447, 0.25, 0.3111], ["Mn", "4c", 0.4305, 0.25, 0.9501], ["Mn", "4c", 0.3966, 0.25, 0.6856], ["O", "4c", 0.0603, 0.25, 0.1762], ["O", "4c", 0.1024, 0.25, 0.4715], ["O", "4c", 0.1941, 0.25, 0.8934], ["O", "4c", 0.2011, 0.25, 0.6124], ["O", "4c", 0.1555, 0.25, 0.7574]], "relaxed_in": "r²SCAN+U (U = 1.7 eV on Mn)", "starting_structure": "a calculated one from the Materials Project"}, "values": {"filled_shells": {"Pb 6s": {"electrons_per_atom": 1.8, "centre_eV": -6.47, "lower_mark_eV": -8.3, "upper_mark_eV": -1.4}, "Pb 6p": {"electrons_per_atom": 1.0, "centre_eV": -3.56, "lower_mark_eV": -6.1, "upper_mark_eV": -1.3}, "Mn 3d": {"electrons_per_atom": 4.9, "centre_eV": -3.77, "lower_mark_eV": -5.9, "upper_mark_eV": -1.2}, "O 2p": {"electrons_per_atom": 5.0, "centre_eV": -3.27, "lower_mark_eV": -6.1, "upper_mark_eV": -1.2}}, "shares_within_0.3_eV_of_the_valence_band_top_percent": {"O 2p": 55, "Mn 3d": 37, "Pb 6s": 2, "Pb 6p": 1, "the rest": 4}, "shares_within_0.3_eV_of_the_conduction_band_bottom_percent": {"Mn 3d": 59, "O 2p": 26, "Pb 6p": 3, "Pb 6s": 1, "the rest": 11}, "shares_of_the_highest_filled_state_percent": {"O 2p": 53, "Mn 3d": 41, "Pb 6s": 1, "the rest": 5}, "shares_of_the_lowest_empty_state_percent": {"Mn 3d": 63, "O 2p": 22, "Pb 6p": 3, "Pb 6s": 1, "the rest": 12}}, "ground_state": {"method": "r²SCAN+U", "program": "our DFT code", "energy_above_hull_meV_per_atom": 50, "magnetic_order": "antiferromagnetic"}, "notes_on_the_results": {"notes": ["The remaining notes are on the crystal's structure and ground state.", "The crystal's relaxation moved far from the starting structure.", "The electrons with a U may settle in several states, and this is the lowest that a search found in this cell.", "The ground state's band edges weren't searched for again with spin–orbit coupling, so its gap with that may be too wide."]}, "run_times": {"this_property": ["Our DFT code, r²SCAN+U single point with density of states (36 atoms, 120 k-points, 450-point k-mesh for the density of states, spin-polarised): 10 min on 16 vCPUs (AMD EPYC)."]}}